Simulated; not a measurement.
{"formula": "MnCoAlB2", "space_group": "Amm2", "property": "plasma frequency and Fermi velocity", "method": {"name": "r²SCAN", "program": "The DFT code and BoltzTraP2 26.3.1", "known_error": "In our tests on 28 metals, its plasma frequencies missed the measured ones by 13% in the median and were mostly too high, most of all in the magnets Fe and FeSn, at 1.7 and 2.6 times the measured."}, "notes": ["BoltzTraP2 interpolated the bands from 382 irreducible k-points. The sums over the Fermi surface are at 300 K, without spin–orbit coupling. The plasma frequency is Drude's, unscreened. All electrons are taken to have one mean free path λ, which isn't calculated. Correlations that make electrons heavier are left out.", "These are the figures of the magnetic order that is given, and can change much with that order.", "The remaining notes are on the crystal's structure and ground state.", "r²SCAN puts the magnetic metals Cr, Fe and Co too low in energy beside many of their compounds, so one that has been made can seem unstable, most of all where that element is among its competing phases.", "r²SCAN can give a metal moments that are too large, or that the real one lacks, and can choose the wrong order."], "structure": {"cell": {"a": 2.864, "b": 2.946, "c": 10.886}, "sites": [["Mn", "2a", 0, 0, 0], ["Co", "2a", 0, 0, 0.2933], ["Al", "2b", 0.5, 0, 0.6491], ["B", "2b", 0.5, 0, 0.4398], ["B", "2b", 0.5, 0, 0.8539]], "relaxed_in": "r²SCAN", "starting_structure": "a calculated one from the Open Quantum Materials Database"}, "values": {"plasma_frequency_eV": 3.02, "rms_fermi_velocity_1e5_m_per_s": 2.61, "resistivity_times_mean_free_path_1e-16_ohm_m2": 14.7, "lowest_plasma_frequency_eV": 2.39, "highest_plasma_frequency_eV": 3.86, "resistivity_times_mean_free_path_along_best_axis_1e-16_ohm_m2": 9.49, "resistivity_times_mean_free_path_along_worst_axis_1e-16_ohm_m2": 22.3}, "ground_state": {"method": "r²SCAN", "program": "dft", "energy_above_hull_meV_per_atom": 88, "magnetic_order": "antiferromagnetic"}, "notes_on_the_results": {"notes": ["The plasma frequency is 3.86 eV along a, 2.61 along b and 2.39 along c, with a root mean square of 3.02. On their own k-mesh, these sums have 0.47 states per eV and atom at the Fermi level.", "The resistivity times λ is 9.49 × 10⁻¹⁶ Ω m² along a, 18.8 along b and 22.3 along c, with a harmonic mean of 14.7."]}, "run_times": {"this_property": ["r²SCAN single point with band energies, 3 runs (10 atoms, 1,120 k-points, spin-polarised): from 18 s (bands at 168 k-points) to 22 s (bands at 382 k-points) on 16 vCPUs (AMD EPYC), summing to 59 s.", "BoltzTraP2, band interpolation and Boltzmann transport, 2 runs (10 atoms, 8 bands): 5 s (168 irreducible k-points) and 7 s (382 irreducible k-points) on 4 vCPUs (AMD EPYC).", "Together these used 17 vCPU-minutes."]}}